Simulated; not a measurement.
{"formula": "Ba2OF2", "space_group": "P4_2/mcm", "property": "Bader charges", "method": {"name": "r²SCAN, with Bader's analysis of the density", "program": "our DFT code", "known_error": "In our tests on over 100 crystals, our DFT code's and VASP's mean charges of an element differed by 0.01 e in the median, and by about 0.3 e at most, in perchlorates, where our DFT code's match a calculation with all the electrons."}, "notes": ["A Bader charge is not an oxidation state: in a salt it's usually smaller, and in an alloy it also counts how the atoms share the space.", "Our own script averages the atoms' charges, and gives any maximum of the density on a bond between two like atoms of a non-metal or metalloid to those atoms.", "The remaining notes are on the crystal's structure and ground state.", "The gap in r²SCAN is typically 20 to 30% too narrow, by our tests."], "structure": {"cell": {"a": 6.295, "c": 6.29}, "sites": [["Ba", "4i", 0.2121, 0.2121, 0], ["O", "2b", 0, 0, 0.25], ["F", "4e", 0, 0.5, 0.25]], "relaxed_in": "r²SCAN", "starting_structure": "a calculated one from the Open Quantum Materials Database"}, "values": {"mean_charges_e": {"Ba": 1.57, "O": -1.39, "F": -0.88}, "mean_basin_volumes_Å3": {"Ba": 28.2, "O": 17.3, "F": 18.4}}, "ground_state": {"method": "r²SCAN", "program": "our DFT code", "energy_above_hull_meV_per_atom": 100, "magnetic_order": "none"}, "notes_on_the_results": {"notes": ["The basins leave out 11% of the cell, where the density is under 0.001 electrons per bohr³.", "The remaining notes are on the crystal's structure and ground state.", "The crystal's relaxation began in space group C2/m with 10 atoms in the primitive cell, and ended within 0.03 Å of the higher symmetry of space group P4_2/mcm.", "Another structure of this formula, one from Alexandria in space group Ibam, lies 25 meV per atom below the crystal."]}, "run_times": {"this_property": ["Our DFT code, r²SCAN single point with Bader charges (10 atoms, 144 k-points): 23 s on 4 vCPUs (Intel Xeon)."]}}